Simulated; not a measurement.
{"formula": "Ca4Au", "space_group": "Pm-3m", "property": "optical response and colour of a metal", "method": {"name": "r²SCAN", "program": "dft", "known_error": "In our tests on 21 metals, its reflectance near 633 nm missed the measured one by 4 percentage points in the median, but by 19 to 28 in copper, TiN and AuAl₂, and in an earlier test by 38 in VN."}, "notes": ["The spectrum is that of independent particles, without local fields or spin–orbit coupling. The free electrons' damping isn't calculated, but taken as 0.1 eV. The transitions between bands are smeared by 0.1 eV, and their lifetimes, which would smooth peaks and dips, are left out.", "A reflectance is a flat surface's at normal incidence, and the colour is that of its mirror reflection in daylight. They and ε are means over polarisations. The film is free-standing and has that mean ε, and the sunlight is AM1.5G. The sphere is far smaller than the wavelength, and a value for a range is a mean over photon energy. The dip is the lowest clear local minimum from 390 to 750 nm, and its place is only rough.", "r²SCAN puts the filled d bands of Au too high, so any transitions from them begin too low, in a true metal by some tenths of an eV. These are the figures of the magnetic order that is given, and can change much with that order. The plasma energy and colour can be far off if the moments are false.", "The lowest plasmon is taken as the first energy at which ε₁ rises through zero with an ε₂ under 2, or under 5 if that zero is sharp. The strongest peak of energy loss can lie far higher."], "caution": "The crystal's structure or ground state is in some doubt; see the notes after the results.", "structure": {"cell": {"a": 5.794}, "sites": [["Ca", "1a", 0, 0, 0], ["Ca", "3c", 0, 0.5, 0.5], ["Au", "1b", 0.5, 0.5, 0.5]], "relaxed_in": "r²SCAN", "starting_structure": "a calculated one from the Alexandria database"}, "values": {"unscreened_plasma_energy_of_free_electrons_eV": 3.33, "lowest_plasmon_eV": 4.11, "interband_onset_eV": null, "width_of_clear_window_above_plasmon_eV": 0.0, "reflectance_percent": {"450 nm": 55, "550 nm": 70, "633 nm": 70, "650 nm": 70}, "permittivity_at_633_nm": {"ε1": -9.1, "ε2": 7.3}, "dip_in_reflectance": {"wavelength_nm": 430, "reflectance_percent": 46}, "interband_ε2": {"0.5 eV": 37, "0.75 eV": 34, "1 eV": 27, "1.25 eV": 21, "1.5 eV": 17, "2 eV": 6.8, "3 eV": 3.2, "5 eV": 2.1}, "plasmonic_quality_−ε1/ε2_at_633_nm": 1.3, "colour_CIELAB": {"L*": 87, "a*": -5, "b*": 11, "C*": 12}, "sunlight_absorbed_by_an_opaque_piece_percent": 34, "daylight_through_a_10_nm_film_percent": 54, "absorption_of_a_small_sphere_in_water_um2_per_um3": {"400 to 700 nm": 60, "700 to 1350 nm": 6.4}, "mean_interband_ε2_from_800_to_2500_nm": 27}, "ground_state": {"method": "r²SCAN", "program": "dft", "energy_above_hull_meV_per_atom": 62, "magnetic_order": "ferromagnetic", "kind_of_order_is_decided_in_this_method": false}, "notes_on_the_results": {"notes": ["With the transitions between bands, the lowest plasmon lies at 4.11 eV, where the mean ε₁ rises through zero and ε₂, with the free electrons' part, is 1.1.", "Up to 8 eV, the mean ε₂ of the transitions between bands has local peaks of 3.2 at 3.0 eV and 3.4 at 5.6 eV. It is already over 1 at 0.3 eV, the lowest energy that is looked at, so no onset is given. It is over 1 at the plasmon, so no clear window, in which it would stay under 1, opens there.", "Between 0.5 and 5 eV, a small sphere of it in water absorbs with its most prominent peak at 3.40 eV, where its cross-section for each volume is 120 μm² per μm³ and ε is −2.2 + 2.2i. The sphere's plasmon needs ε₁ near −3.5 and a small ε₂.", "The remaining notes are on the crystal's structure and ground state.", "The magnetic order is undecided, since no order with opposed spins was tried. DFT often gives a metal weak moments that the real one lacks, so this one's may not be real."]}, "run_times": {"this_property": ["r²SCAN single point with independent-particle optics (5 atoms, 500 k-points, 105 bands, k·p interpolation between the k-points, spin-polarised): 76 s on 4 vCPUs (Intel Xeon)."]}}